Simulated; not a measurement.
{"formula": "Hg4TeS3", "space_group": "Pmn2_1", "property": "Seebeck coefficient against doping and temperature", "of": {"carriers": "holes"}, "method": {"name": "Boltzmann equation at a constant relaxation time, on HSE06's bands with spin–orbit coupling, as our own script fitted them to its levels and r²SCAN's", "program": "The DFT code and BoltzTraP2 26.3.1", "known_error": "In our tests on five undoped semimetals at 300 K, it had the wrong sign in two, and missed the measured coefficients by 8 to 79 μV/K, while it gave another, Fe₂VAl, a false gap of about 1 eV. In later tests with the DFT code on ScAs and WSi₂, whose bands overlap by over 1 eV, it had the right signs, and missed their small coefficients by up to 7 μV/K. In our tests on 16 doped crystals with gaps under 1 eV in r²SCAN, it missed 66 measured coefficients by 20 μV/K in the median, and nine in ten by under 70."}, "notes": ["BoltzTraP2 interpolated the bands from 125 k-points that symmetry leaves distinct, and misses further points near the edges by about 6 meV.", "The undoped values hang on the gap, and the coefficient above all on the assumption that electrons and holes have the same relaxation time. At 300 K they hold only for a perfect crystal, since a real one's defects can outnumber so few carriers.", "Each mass is that of one parabolic band with as many holes and the same conductivity or Seebeck coefficient. Those are of the holes alone, and count the undoped crystal's own among them.", "The values without an axis are for grains of all orientations side by side.", "While one sign of carrier conducts, the coefficient depends on how the relaxation time changes with energy, and not on its length. The second set of values has scattering in proportion to the density of states, which in doped crystals missed measurements by more, nearly always falling short, and sometimes had the wrong sign.", "Doping only moves the Fermi level in the static crystal's bands, which is crude at 10²¹ per cm³. Phonon drag and polarons are left out, and whether the crystal can be so doped or so heated isn't calculated."], "caution": "Some of these results are doubtful; see the notes after them.", "structure": {"cell": {"a": 8.534, "b": 7.395, "c": 7.014}, "sites": [["Hg", "2a", 0, 0.1493, 0], ["Hg", "2a", 0, 0.8071, 0.4663], ["Hg", "4b", 0.2368, 0.656, 0.9555], ["Te", "2a", 0, 0.1641, 0.5985], ["S", "2a", 0, 0.8191, 0.0993], ["S", "4b", 0.2459, 0.3345, 0.0929]], "relaxed_in": "r²SCAN+rVV10", "starting_structure": "a calculated one from the Alexandria database"}, "values": {"seebeck_coefficient_microvolt_per_K": null}, "ground_state": {"method": "r²SCAN+rVV10", "program": "dft", "energy_above_hull_meV_per_atom": 46, "magnetic_order": "none"}, "notes_on_the_results": {"notes": ["The fit to HSE06's levels misses by more than our check allows. So the figures are only a guide, and aren't counted as this crystal's values.", "The bands are r²SCAN's, corrected by a fit to HSE06's own levels at 59 k-points. Near the edges the fit misses a point that is left out of it by about 39 meV, on average.", "The bands have a gap of 0.24 eV, against a gap of 0.01 eV in r²SCAN with spin–orbit coupling. HSE06 was made self-consistent on a thin k-mesh, which can widen a narrow gap by about 0.05 eV.", "Within 0.3 eV of their top, the valence bands have maxima at a point near k = (0, 0, 0.03) (one valley), at a point near k = (0, 0, 0.05) (2 valleys, 0.11 eV lower) and at Γ (one valley, 0.26 eV lower). Here k is in the reciprocal axes of the conventional cell. Near the valence band's top the fit misses one of HSE06's own levels by 103 meV, so a valley there may be only the fit's, and the holes' masses and coefficients may be well off. Valleys with a barrier of under 15 meV between them count as one.", "If the real crystal has a gap, even HSE06 may leave it too narrow or closed, since the structure was relaxed without one, which can move the bonds that set it.", "The undoped crystal's own electrons and holes change the coefficient by 10 μV/K or more up to 10¹⁹ per cm³ at 600 K and up to 10¹⁹ at 900 K, and the second set's often at heavier doping and lower temperature too. Those values, of which some even have their sign reversed, hang on the gap, and on giving electrons and holes the same relaxation time.", "The highest power factor is sought among the dopings of 10¹⁷ to 10²¹ per cm³ that give the coefficient the carriers' own sign, and leave the Fermi level within 0.5 eV of the gap. At 300 K its coefficient is under 100 μV/K in size, so the carriers' own conduction of heat would leave a poor thermoelectric.", "The remaining notes are on the crystal's structure and ground state.", "The ground state's bands, in r²SCAN+rVV10, touch or overlap only slightly, and that functional can close a real gap."]}, "run_times": {"this_property": ["r²SCAN single point (16 atoms, 24 k-points): 18 s on 4 vCPUs (AMD EPYC).", "r²SCAN single point (16 atoms, 200 k-points): 20 s on 16 vCPUs (AMD EPYC).", "r²SCAN single point with band energies, 3 runs (16 atoms, 120 k-points): from 17 s (bands at 7 k-points) to 42 s (bands at 126 k-points) on 16 vCPUs (AMD EPYC), summing to 78 s.", "r²SCAN+SOC single point with band energies, 6 runs (16 atoms, 120 k-points): from 48 s (bands at 5 k-points) to 2.2 min (bands at 67 k-points) on 16 vCPUs (AMD EPYC), summing to 7.8 min.", "Gaussian-process model of a hybrid's correction to the bands, 5 runs: 1 to 3 s each on 4 vCPUs (AMD EPYC), summing to 8 s.", "HSE06+SOC single point with band energies, 8 runs (16 atoms, 8 k-points, light settings): from 1.9 min (bands at 6 k-points) to 2.7 min (bands at 9 k-points) on 32 vCPUs (AMD EPYC), summing to 18 min.", "BoltzTraP2, band interpolation and Boltzmann transport (16 atoms, 14 bands, 125 irreducible k-points): 7 s on 4 vCPUs (AMD EPYC).", "BoltzTraP2, band interpolation and search for valleys (16 atoms, 14 bands, 125 irreducible k-points): 5 s on 4 vCPUs (AMD EPYC).", "Together these used 12 vCPU-hours."]}}